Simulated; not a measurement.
{"formula": "K2Mn(SeO3)2", "space_group": "R-3m", "property": "lattice thermal conductivity", "of": {"temperature_K": 600}, "method": {"name": "the phonons' Boltzmann equation with three-phonon, four-phonon and isotope scattering but none by spins, and wave-like tunnelling between branches, on forces from r²SCAN+U", "program": "The DFT code, phono3py 4.13 and FourPhonon 1.3, with our own scripts for the force constants", "known_error": "In our tests near 300 K, some in PBEsol, crystals that were too anharmonic for this method or had imaginary modes came out at 0.3 to 4 times the measured value."}, "notes": ["Wavevectors q are in the reciprocal axes of the conventional cell.", "The remaining notes are on the crystal's structure and ground state.", "In our tests on oxides of divalent Mn or Ni, the gap in r²SCAN with a U was mostly too narrow, by up to 1.8 eV.", "r²SCAN+U can choose the wrong magnetic order, or give one to a crystal that really has none."], "caution": "Some of these results are doubtful; see the notes after them.", "values": {"conductivity_W_per_m_K": null}, "structure": {"cell": {"a": 5.619, "c": 18.651}, "sites": [["K", "6c", 0, 0, 0.1951], ["Mn", "3a", 0, 0, 0], ["Se", "6c", 0, 0, 0.3721], ["O", "18h", 0.1588, 0.8412, 0.59]], "relaxed_in": "r²SCAN+U (U = 1.7 eV on Mn)", "starting_structure": "a measured one from the Crystallography Open Database"}, "ground_state": {"method": "r²SCAN+U", "program": "dft", "energy_above_hull_meV_per_atom": 0, "magnetic_order": "antiferromagnetic"}, "notes_on_the_results": {"notes": ["The conductivity isn't settled, since at 600 K the calculated widths of its phonons are on average 16.9% of their frequencies, counting none as over 100%, and we trust this perturbation theory only up to 8%. Without four-phonon scattering, whose calculated rates are unsure once they are so high, the mean width would be 7.1%. The fitted force constants give no imaginary phonon.", "The solution itself came to 0.87 W/(m K), as a mean over directions. That and the figures below may be far off, and count as no values. In our tests, crystals that were too anharmonic mostly came out at 0.4 to 0.9 times their measured conductivities, but CuI at 4 times. The force constants were fitted to the forces in 48 randomly displaced supercells, with Born charges found by perturbation theory with PBEsol+U, on the crystal as relaxed in that, with a U of 3.9 eV on Mn.", "By direction, the solution came to 1.05 W/(m K) in the plane of a and b, and 0.51 along c.", "The forces are those of the antiferromagnetic state that was calculated, at 0 K. Its spins then have less symmetry than the crystal, so the fit averages the force constants over their domains, and misses the harmonic forces by 0.4%. Heat that the spins carry is left out, and so is their scattering of phonons. That scattering would lower the lattice's part, above all where the spins are disordered. In our test at 300 K, MnF₂, MnO and MnTe, and NiO and Fe₂O₃ with a U, came out at 0.7 to 1.4 times their measured conductivities, but Cr₂O₃ at 3.4 times.", "The heat capacity is 2.51 MJ/(m³ K). In displacements as large as classical thermal motion's, the cubic forces are 24% of the harmonic ones. The strongest bonds set that figure, which says little of a loosely held atom. Over all the modes, most of which carry little heat, the phonons' widths are on average 16.9% of their frequencies, and would be 7.1% without four-phonon scattering. Four-phonon collisions make 48% of the scattering of those that carry the heat.", "Half of the heat is carried by phonons below 70 cm⁻¹, and nine tenths below 344, in a spectrum that reaches 821 and whose widest gap runs from 496 to 719. Half is carried by free paths of over 1.1 nm, in modes that hold 2.4% of the heat capacity. Half is carried by phonons that are faster than 2.4 km/s, and half by those that live longer than 0.51 ps. These medians follow whichever modes still carry the heat, so more scattering can raise them. Those figures are of the mean over directions. In the worst one, half of the heat is carried by modes that hold 0.30% of the heat capacity, and the carriers' velocities have a median component that way of 2.0 km/s, and their lifetimes a median of 1.2 ps. In the best, those are 2.0%, 1.8 km/s and 0.40 ps.", "By frequency, in steps of 100 cm⁻¹ from zero, the shares of the heat are 67, 18, 5, 2, 2, 0, 0 and 6%. By branch, counted from the lowest at each wavevector, the first 6 carry 16, 27, 14, 5, 4 and 4%, and the other 27 together 30%.", "These are the 8 modes with the largest shares of the heat on this mesh of 729 wavevectors, each with its number of equivalent wavevectors, its frequency, speed and lifetime, and their joint share: branch 3 at q = (1/9, 0, 0), ×6, 42 cm⁻¹, 5.3 km/s, 2.5 ps, 6.5%; branch 2 at q = (1/9, 0, 1/3), ×6, 28 cm⁻¹, 3.3 km/s, 3.6 ps, 3.0%; branch 2 at q = (0, 1/9, 1/3), ×6, 28 cm⁻¹, 3.3 km/s, 3.6 ps, 2.9%; branch 2 at q = (1/9, 0, 0), ×6, 23 cm⁻¹, 2.7 km/s, 3.9 ps, 2.7%; branch 1 at q = (1/9, 0, 0), ×6, 15 cm⁻¹, 2.1 km/s, 5.4 ps, 2.2%; branch 1 at q = (1/9, 1/9, 1/3), ×12, 36 cm⁻¹, 3.0 km/s, 1.6 ps, 1.8%; branch 1 at q = (0, 1/9, 1/3), ×6, 26 cm⁻¹, 2.5 km/s, 3.4 ps, 1.7%; branch 2 at q = (1/9, 0, 2/3), ×6, 42 cm⁻¹, 3.2 km/s, 2.5 ps, 1.5%. The modes nearest Γ also stand for the longer waves that the mesh misses, so their shares, and those of the lowest frequencies, depend on the mesh. The four-phonon rates are sampled at random, so the lifetime and share of a mode that is scattered mostly that way can be far off.", "It would be 93% higher without four-phonon scattering, the same with one isotope of each element, and the same by relaxation times, which treat every collision as resisting the flow. Tunnelling between modes gives 53% of it, or 0.46 W/(m K), which is left out of the shares of the heat above. Our own correction for the longest sound waves, which phono3py's mesh samples poorly, gives 5% of the conductivity. In grains of 100 nm, whose walls scatter every phonon, it is 0.85 W/(m K), or 98% as much. That includes 0.46 W/(m K) of tunnelling, which was calculated again with the walls' scattering added to the modes' widths. Of the heat in those grains, tunnelling aside, half is carried below 75 cm⁻¹ and nine tenths below 349, and the lowest three branches carry 55%. With tunnelling, the conductivity within such a grain is 1.03 W/(m K) along a, 1.03 along b and 0.49 along c. Tunnelling isn't calculated again for the mean values without four-phonon scattering and with one isotope of each element, but is held at 0.46 W/(m K).", "By the fitted force constants, the lowest optical mode at Γ is 42 cm⁻¹, moving the atoms mostly perpendicular to c, with 100% of its kinetic energy on O; and the lowest mode of the waves that double the cell, at q = (0, 0, 3/2), is 42 cm⁻¹, moving the atoms mostly perpendicular to c, with 48% of its kinetic energy on Se, 31% on O and 21% on Mn. A mode can be low because its atoms are heavy, so these shares needn't show which atom is held most loosely.", "At 600 K its phonons are strongly damped. Heat then also shifts their frequencies, which is left out, and can change the value by a third or more.", "A separate calculation of its harmonic spectrum, by frozen waves, found no imaginary mode at its own wavevectors."]}, "run_times": {"this_property": ["Drawing of randomly displaced supercells: 2 s on 4 vCPUs (Intel Xeon).", "r²SCAN+U single point, 52 runs (spin-polarised): from 13 s (66 atoms, 4 k-points) to 77 s (110 atoms, 6 k-points) on 16 vCPUs, summing to 26 min.", "PBEsol+U single point (22 atoms, 36 k-points, spin-polarised): 21 s on 4 vCPUs (Intel Xeon).", "PBEsol+U single point (22 atoms, 120 k-points, spin-polarised): 15 s on 16 vCPUs (AMD EPYC).", "PBEsol+U relaxation (22 atoms, 36 k-points, spin-polarised, 6 steps): 17 s on 16 vCPUs (Intel Xeon).", "PBEsol+U single point with band energies, 3 runs (22 atoms, 120 k-points, spin-polarised): from 21 s (bands at 20 k-points) to 45 s (bands at 51 k-points) on 16 vCPUs (AMD EPYC), summing to 99 s.", "PBEsol+U DFPT permittivity and Born charges with their ground state (22 atoms, 36 k-points, further k-points of its own for the field's response, spin-polarised): 71 s on 16 vCPUs (AMD EPYC).", "phono3py and FourPhonon, phonon Boltzmann transport with three-phonon scattering and randomly sampled four-phonon processes, after a fit of force constants to given forces (11 atoms, 729 three-phonon q-points): 3.5 min on 16 vCPUs (AMD EPYC).", "Together these used 8.8 vCPU-hours."]}}